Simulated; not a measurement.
{"formula": "BaInGa2Sn", "space_group": "Imm2", "property": "orbital make-up of the electronic states", "method": {"name": "r²SCAN, with Löwdin's projections of the states", "program": "our DFT code", "known_error": "In our tests on 61 crystals, our DFT code and VASP agreed within 0.05 eV on a centre and 1 point on a share nine times in ten, but another choice of orbitals often changes a share by 10 to 60% of itself, and typically moves a centre by 0.1 eV, or by 0.3 for an early metal's d and 0.7 for a metal's p."}, "notes": ["Our DFT code projects the states on free atoms' orbitals, made orthogonal by Löwdin's method, and our own script averages over energy, so counts and shares are approximate.", "A shell's centre is the mean energy of the middle 80% of its filled states, over all its element's atoms, and its marks are the means around their 10% and 90% points. Its count includes its share of the bonds, so a formally empty shell has one too.", "Energies are from the Fermi level, and states are counted down to −17 eV. A shell may have gaps between its marks, so its centre is a mean and needn't be a level. Weight in a distant band can pull a mark far out, and the centre too.", "Densities of states are of both spins, and are converged to about 5%, except beside narrow peaks and in dips. Those at the Fermi level are averaged over about 0.1 eV, so beside a steep edge they take in its tail.", "The rest of the states lies in shells that aren't named, such as most elements' outer s, or in no orbital, as between the atoms. Most metals' empty p shells aren't projected on, so their neighbours' counts and shares take in part of that weight.", "The empty d shell of Ba is projected on for the shares, and not for the counts.", "The d shell of Ba is wide enough to take in part of the neighbours' states, so its weight at the Fermi level can be too high.", "These states are calculated without spin–orbit coupling, which would split Ba 5p, In 5p and Sn 5p.", "The remaining notes are on the crystal's structure and ground state.", "r²SCAN puts grey tin, the reference for Sn, about 0.1 eV per atom too far below white tin, the metal (against the real difference in Mehl et al., arXiv:2010.07168). So a metal's formation energy can be about 0.1 eV too high for each Sn atom, as our fit to measured intermetallics also finds, with a wide scatter. That changes its energy above the hull only where elemental Sn is a competing phase."], "structure": {"cell": {"a": 4.956, "b": 4.988, "c": 10.906}, "sites": [["Ba", "2a", 0, 0, 0], ["In", "2b", 0, 0.5, 0.2566], ["Ga", "2a", 0, 0, 0.3634], ["Ga", "2b", 0, 0.5, 0.7545], ["Sn", "2a", 0, 0, 0.6135]], "relaxed_in": "r²SCAN", "starting_structure": "a calculated one from the Alexandria database"}, "values": {"filled_shells": {"Ba 5p": {"electrons_per_atom": 5.9, "centre_eV": -14.44, "lower_mark_eV": -14.5, "upper_mark_eV": -14.0}, "In 5s": {"electrons_per_atom": 1.2, "centre_eV": -5.76, "lower_mark_eV": -9.4, "upper_mark_eV": -1.6}, "In 5p": {"electrons_per_atom": 2.1, "centre_eV": -3.7, "lower_mark_eV": -9.2, "upper_mark_eV": -0.9}, "Ga 4s": {"electrons_per_atom": 1.2, "centre_eV": -6.29, "lower_mark_eV": -9.4, "upper_mark_eV": -2.0}, "Ga 4p": {"electrons_per_atom": 2.2, "centre_eV": -3.33, "lower_mark_eV": -8.3, "upper_mark_eV": -0.8}, "Sn 5s": {"electrons_per_atom": 1.3, "centre_eV": -7.82, "lower_mark_eV": -9.8, "upper_mark_eV": -3.8}, "Sn 5p": {"electrons_per_atom": 2.9, "centre_eV": -3.08, "lower_mark_eV": -7.1, "upper_mark_eV": -1.0}}, "states_at_the_fermi_level_per_eV_per_atom": 0.23, "mean_states_per_eV_per_atom_in_ranges_from_the_fermi_level": {"−1.5 to 0 eV": 0.32, "−0.3 to 0 eV": 0.21, "0 to 0.3 eV": 0.31, "0 to 1.5 eV": 0.49}, "shares_at_the_fermi_level_percent": {"Ga 4p": 32, "Ba 5d": 16, "In 5p": 16, "Ga 4s": 12, "Sn 5p": 12, "In 5s": 7, "Sn 5s": 2, "the rest": 5}, "states_at_the_fermi_level_per_eV_per_atom_of_its_element": {"Ba 5d": 0.18, "In 5s": 0.08, "In 5p": 0.18, "Ga 4s": 0.066, "Ga 4p": 0.18, "Sn 5s": 0.019, "Sn 5p": 0.13}}, "ground_state": {"method": "r²SCAN", "program": "our DFT code", "energy_above_hull_meV_per_atom": 37, "magnetic_order": "none"}, "notes_on_the_results": {"notes": ["Within 1.5 eV of the Fermi level the density of states, per eV and atom and averaged over about 0.1 eV, is highest (0.64) at +0.65 eV. Within 1.5 eV of the Fermi level it is lowest (0.20) at −0.10 eV."]}, "run_times": {"this_property": ["Our DFT code, r²SCAN single point with density of states, 2 runs (5 atoms, 8×8×8 k-mesh, 15×15×15 k-mesh for the density of states): 30 to 36 s each on 16 vCPUs (AMD EPYC).", "Of these, the runs added for the analysis of the shells (methods run: r²SCAN) used 8.0 vCPU-minutes.", "Of these, the runs added for the analysis of the Fermi level (methods run: r²SCAN) used 9.6 vCPU-minutes.", "A calculation may also rest on runs that weren't added for it."]}}